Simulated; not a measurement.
{"material": "amorphous Al₅₅Hf₄₅ oxide", "nominal_atomic_percent": {"Al": 20.18, "Hf": 16.51, "O": 63.3}, "how_its_cells_were_made": "The learned potential PET-MAD-S 1.6 cooled 6 melts of about 99 atoms (starting temperature 3900 to 4500 K) at 86 to 99 K/ps, with its pressure corrected to DFT's, to 45% of their starting temperature, and then to 300 K in a few ps. VASP, in r²SCAN+rVV10 without spin, then relaxed each glass's atoms and volume at 0 K. Springs kept the hot anions from pairing. So fast a quench leaves more disorder than a real glass has, and the composition may really crystallise or unmix.", "cell": "Number 1 of 6. One cell's values scatter about the glass's.", "atoms_in_the_cell": {"Al": 20, "Hf": 16, "O": 62}, "structure": {"method": "A learned potential's quench, last relaxed in r²SCAN+rVV10 by our DFT code.", "cubic_cell_side_angstrom": 10.428, "positions_angstrom": {"Al": [[3.35, 2.26, 1.91], [8.83, 4.09, 3.56], [8.57, 0.51, 7.04], [0.97, 0.4, 0.81], [7.07, 8.71, 4.07], [1.05, 6.12, 3.75], [7.89, 8.02, 7.15], [2.84, 3.86, 4.58], [4.9, 5.58, 1.07], [9.27, 6.52, 5.55], [5.5, 3.39, 3.54], [9.21, 9.22, 9.58], [3.05, 7.84, 1.96], [5.85, 0.39, 2.14], [5.44, 6.58, 3.8], [4.33, 9.67, 4.44], [3.42, 1.1, 9.35], [4.87, 8.35, 6.73], [1.76, 10.39, 3.45], [10.03, 8.78, 3.12]], "Hf": [[0.75, 3.33, 1.9], [6.94, 4.08, 6.01], [3.73, 1.51, 6.3], [7.44, 3.24, 1.14], [2.38, 3.99, 9.45], [2.04, 6.2, 6.84], [9.62, 5.14, 8.53], [5.75, 8.93, 9.87], [6.01, 2.16, 8.56], [7.89, 6.84, 1.2], [8.63, 1.05, 3.72], [9.72, 2.03, 9.21], [0.09, 3.11, 6.3], [4.82, 6.03, 8.47], [0.71, 6.83, 0.47], [2.2, 8.94, 8.84]], "O": [[2.56, 7.77, 0.25], [5.95, 6.67, 0.05], [5.97, 2.35, 6.58], [8.85, 6.6, 7.34], [2.67, 0.31, 7.87], [5.26, 8.02, 4.87], [7.98, 7.94, 5.42], [3.88, 2.46, 8.22], [8.35, 5.18, 4.89], [8.64, 3.73, 7.22], [0.78, 2.18, 0.18], [0.86, 9.49, 1.99], [8.83, 3.59, 10.02], [8.76, 9.36, 7.84], [4.33, 6.63, 2.38], [5.93, 10.1, 3.72], [10.11, 1.35, 7.26], [6.2, 4.97, 7.6], [7.22, 2.99, 3.87], [2.42, 10.43, 10.32], [4.15, 8.27, 8.74], [5.65, 5.03, 4.55], [9.6, 2.68, 4.66], [0.07, 0.0, 4.08], [7.33, 1.25, 1.76], [2.64, 3.64, 2.81], [3.13, 9.08, 3.21], [4.3, 2.95, 4.79], [10.41, 7.37, 4.41], [6.29, 8.01, 7.78], [0.22, 5.27, 6.29], [9.3, 2.68, 2.25], [6.24, 3.37, 10.02], [5.18, 0.44, 9.31], [0.32, 8.41, 9.6], [7.73, 8.64, 10.32], [4.86, 1.8, 2.53], [5.19, 9.5, 1.19], [2.97, 0.52, 4.68], [3.32, 2.5, 0.19], [2.03, 2.87, 5.82], [1.82, 1.35, 2.25], [3.21, 4.87, 7.82], [9.64, 7.52, 1.82], [4.06, 6.8, 6.75], [1.18, 4.75, 0.58], [7.83, 1.26, 8.51], [7.94, 0.5, 5.47], [4.67, 10.03, 6.23], [1.74, 8.09, 7.1], [9.81, 0.28, 10.28], [0.61, 3.47, 8.38], [6.85, 7.29, 2.95], [2.38, 5.56, 4.82], [0.11, 4.73, 3.28], [5.59, 4.22, 1.95], [3.85, 5.22, 10.17], [1.67, 6.81, 2.33], [9.16, 6.22, 10.13], [8.11, 4.97, 2.01], [1.1, 5.94, 8.82], [8.39, 9.47, 3.13]]}}, "density": {"method": "The volume that VASP's r²SCAN+rVV10 gave after the learned potential's quench.", "known_error": "It was 4% from the measured density (root mean square) in 45 oxide glasses and dense films.", "g_per_cm3": 6.43}, "thermal_conductivity": {"method": "Calculated by the harmonic theory of Allen and Feldman, in r²SCAN+rVV10 without spin, by our plane-wave PAW DFT code. That relaxed the cell's atoms again at its volume, to 0.003 eV/Å, and found its force constants by perturbation theory, at 500 eV and Γ. They were interpolated to 4×4×4 wavevectors, with the long-ranged forces of the Born charges. A mode's diffusivity sums its couplings to the others by the heat flux, and we gave that sum's delta function a Gaussian's standard deviation of 1.4 meV, which is four spacings of the lower half of the modes. The modes have Bose–Einstein statistics, and the structure is frozen at every temperature. Anharmonicity, the long free paths of sound waves, any electrons' heat and a film's interfaces are left out.", "known_error": "It usually reads low, and it failed its check on films. For about 55 bulk oxide glasses at room temperature, it gave a median 0.8 of the measured value, and 0.65 to 1.1 for eight in ten. About a quarter of those were measured as diffusivities, which we multiplied by our own heat capacities. For 19 oxide and nitride films the median was 0.8 too, but that range was 0.5 to 1.6, and it predicted the changes between one laboratory's films no better than assuming none. In–Zn and In–Ga–Zn oxides read 0.45 to 0.75, and no oxide of Hf or Zr could be checked. Other temperatures are nearly unchecked, and the cold values can be much lower still, as Si₃N₄'s was at 100 K.", "at_300_k_w_per_m_k": 0.917, "along_x_y_and_z_at_300_k_w_per_m_k": [0.928, 0.893, 0.929], "by_temperature_w_per_m_k": {"100 K": 0.368, "150 K": 0.561, "200 K": 0.715, "250 K": 0.831, "300 K": 0.917, "400 K": 1.03, "500 K": 1.09, "600 K": 1.13}}, "dielectric_response": {"method": "Perturbation theory in r²SCAN+rVV10 by our DFT code, on a shifted 2×2×2 mesh, with the ions' part from the harmonic modes at Γ. One soft mode can dominate that part in a cell.", "known_error": "These weren't themselves checked against measurements. In 356 oxide cells both constants were a median 2% above those of a method in VASP, whose static constant erred by about 25% against measured oxides. That one was 1.6 to 1.8 times too high for five of nine films with much La or Zr, and only 0.4 to 0.6 of the four highest measured constants, those of Nb₂O₅, SrTa₂O₆, LaLuO₃ and a bismuth borate.", "electronic_dielectric_constant": 3.56, "static_dielectric_constant": 13.6, "mean_born_charges_e": {"Al": 2.9, "Hf": 4.71, "O": -2.15}}, "run_times": ["r²SCAN+rVV10 relaxation, perturbation theory with a field and Allen–Feldman sums in our DFT code (98 atoms): 624 s on 16 vCPUs (AMD EPYC)."]}